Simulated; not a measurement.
{"formula": "CaZrSi2O7", "space_group": "C2", "property": "pair of antisites", "of": {"defect": "Ca and Zr on each other's sites", "charge": 0}, "method": {"name": "r²SCAN supercell, relaxed in a fixed cell", "program": "dft", "known_error": "It wasn't checked against measurement; in our tests larger cells changed it by up to 0.52 eV, and may change it by more where the two atoms aren't neighbours or leave their sites."}, "notes": ["Two nearby atoms of unlike elements, from among Ca, Si and Zr, were exchanged in a supercell of 88 atoms that repeats every 10.5 Å, and all atoms were relaxed in the fixed cell.", "Only the neutral defect was calculated, though in a crystal with a gap a charged one may cost less.", "The remaining notes are on the crystal's structure and ground state.", "The gap in r²SCAN is typically 20 to 30% too narrow, by our tests."], "structure": {"cell": {"a": 6.855, "b": 8.675, "c": 4.69, "beta": 101.52}, "sites": [["Ca", "2a", 0, 0, 0], ["Zr", "2a", 0, 0.6084, 0], ["Si", "4c", 0.2132, 0.2858, 0.4186], ["O", "2b", 0, 0.2338, 0.5], ["O", "4c", 0.1247, 0.7929, 0.2802], ["O", "4c", 0.1909, 0.4469, 0.2366], ["O", "4c", 0.235, 0.6464, 0.7872]], "relaxed_in": "r²SCAN", "starting_structure": "a measured one from the Crystallography Open Database"}, "values": {"energy_to_exchange_two_nearby_atoms_eV": 1.73}, "ground_state": {"method": "r²SCAN", "program": "dft", "energy_above_hull_meV_per_atom": 9, "magnetic_order": "none"}, "notes_on_the_results": {"notes": ["The cheapest pair is Ca–Zr (3.55 Å), whose exchange takes 1.73 eV.", "The mean distance to the atoms that were nearest to each site goes from 2.28 to 2.10 Å with Zr on Ca's site (4 O) and from 2.10 to 2.32 Å with Ca on Zr's site (6 O, which end at 2.25 to 2.43 Å). The distances that shorten by 0.4 Å or more, to under 3.6 Å, are 1 O–Zr from 2.62 to 2.08 Å, 1 O–O from 3.23 to 2.76 Å and 1 O–O from 3.78 to 3.18 Å.", "The crystal's gap in r²SCAN is 5.37 eV, and the swap leaves 4.0 electrons in it, about 0.4 eV above the valence band, and 2.0 empty states in it, about 4.7 eV above the valence band. Further empty levels lie down to about 0.3 eV under the conduction band, and further filled levels lie up to about 0.2 eV above the valence band.", "A learned potential (PET-OMat) gave DFT its first guesses, and found no other low minimum by pushing the atoms around this pair, leaving aside any in which it goes back. Also relaxed: Ca–Zr (3.40 Å), 0.13 eV higher. Further pairs were relaxed only with that potential, which puts Si–Zr (3.41 Å), Si–Zr (3.56 Å), Si–Zr (3.40 Å) and 3 more higher, though it can misrank them."]}, "run_times": {"this_property": ["The learned potential PET-OMat, relaxations of a supercell with an antisite pair (88 atoms, 8 defect positions): 2.0 min on 16 vCPUs (AMD EPYC).", "r²SCAN relaxation in a fixed cell, 3 runs (88 atoms, 9 k-points, 6 steps): 16 to 52 s each on 16 vCPUs, summing to 92 s.", "r²SCAN single point, 6 runs (88 atoms): from 21 s to 66 s (both of those: 9 k-points, spin-polarised) on 16 vCPUs, summing to 3.5 min.", "r²SCAN single point, 2 runs (11 atoms): 11 s (128 k-points) and 14 s (72 k-points) on 4 vCPUs (Intel Xeon).", "Together these used 1.9 vCPU-hours.", "Its runs, timed or not, include those on the perfect crystal."]}}